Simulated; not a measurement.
{"formula": "CoAuTe4", "space_group": "P2/m", "property": "magnetic ground state among collinear orders", "method": {"name": "r²SCAN+rVV10", "program": "dft", "known_error": "On metals of V to Ni other than oxides and halides in our tests, it told rightly whether a magnet has a net moment or is an antiferromagnet in 82 of 96, made strong magnets' net moments 14% too large on average, and gave moments to 13 of 22 that have no magnetic order. Its competing phases and elements may have used any of our builds. Put on one zero, their energies agreed within 0.13 meV per atom in nine of ten, but about one magnetic run in fifty ended in another state."}, "notes": ["The moments are spins alone, and a site's is that within a sphere whose radius is about 0.4 of its atom's shortest bond.", "The values with spin–orbit coupling rest on a further run, with no atom moved and the spins started along c. All the others leave it out.", "The polarisation is averaged over about 0.1 eV.", "Moments that are too large can reverse the polarisation's sign, as they do in iron.", "In our tests, without rVV10, r²SCAN made most magnetic metals' net moments too large, a few by over half. A weak moment can be several times too large, and even a large one may not be real."], "caution": "Some of these results are doubtful; see the notes after them.", "structure": {"cell": {"a": 5.26, "b": 3.948, "c": 7.31, "beta": 89.02}, "sites": [["Co", "1a", 0, 0, 0], ["Au", "1f", 0, 0.5, 0.5], ["Te", "2m", 0.2282, 0, 0.6883], ["Te", "2n", 0.2747, 0.5, 0.1158]], "relaxed_in": "r²SCAN+rVV10", "starting_structure": "a calculated one, made by putting other elements into a structure from the Materials Project or the Crystallography Open Database and relaxing it with the learned potential PET-OMat"}, "values": {"magnetic_order": "ferromagnetic", "kind_of_order_is_decided_in_this_method": true, "net_moment_μB_per_formula_unit": 0.12, "magnetisation_T": 0.009, "site_moments_μB": {"Co": 0.21}, "spin_polarisation_at_fermi_level_percent": 44, "with_spin_orbit": {"sizes_of_spin_moments_μB": {"Co": 0.28}, "net_spin_moment_μB_per_formula_unit": 0.16}, "without_it_on_the_same_k_points": {"sizes_of_spin_moments_μB": {"Co": 0.22}, "net_spin_moment_μB_per_formula_unit": 0.12}}, "ground_state": {"method": "r²SCAN+rVV10", "program": "dft", "energy_above_hull_meV_per_atom": 6}, "notes_on_the_results": {"notes": ["DFT often gives a metal weak moments that the real one lacks, so this one's may not be real.", "No state is clearly lower than this one, of those found from 15 collinear starts."]}}